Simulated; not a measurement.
{"material": "amorphous Al₃₆Na₃₁Si₁₇Zr₁₆ oxide", "nominal_atomic_percent": {"Al": 15.29, "Na": 13.16, "O": 57.54, "Si": 7.22, "Zr": 6.79}, "how_its_cells_were_made": "The learned potential PET-MAD-S 1.6 cooled 6 melts of about 98 atoms (starting temperature 3300 to 3700 K) at 73 to 82 K/ps, with its pressure corrected to DFT's, to 45% of their starting temperature, and then to 300 K in a few ps. VASP, in r²SCAN+rVV10 without spin, then relaxed each glass's atoms and volume at 0 K. Springs kept the hot anions from pairing. So fast a quench leaves more disorder than a real glass has, and the composition may really crystallise or unmix.", "cell": "Number 1 of 6. One cell's values scatter about the glass's.", "atoms_in_the_cell": {"Al": 15, "Na": 13, "O": 57, "Si": 7, "Zr": 7}, "structure": {"method": "A learned potential's quench, last relaxed in r²SCAN+rVV10 by our DFT code.", "cubic_cell_side_angstrom": 10.986, "positions_angstrom": {"Al": [[6.82, 9.13, 10.44], [0.66, 6.54, 3.92], [1.44, 4.06, 5.51], [9.85, 10.79, 4.64], [9.77, 8.43, 5.14], [7.09, 4.23, 4.99], [5.46, 0.53, 6.28], [4.2, 4.84, 10.51], [8.42, 1.76, 6.05], [0.24, 8.53, 9.74], [1.59, 9.45, 5.35], [1.99, 10.82, 8.41], [0.98, 2.88, 1.62], [3.87, 0.28, 2.51], [4.09, 10.22, 10.8]], "Na": [[6.18, 6.32, 7.96], [6.02, 8.44, 2.21], [0.83, 10.94, 0.58], [2.39, 8.14, 1.34], [7.07, 1.09, 3.42], [9.76, 5.34, 6.57], [3.85, 8.79, 7.64], [7.58, 5.24, 1.27], [7.81, 3.84, 8.37], [3.93, 2.78, 7.51], [0.05, 2.79, 8.04], [9.83, 3.33, 3.52], [10.78, 5.17, 10.49]], "O": [[7.08, 7.7, 9.51], [4.74, 1.8, 2.14], [0.32, 5.0, 4.58], [5.32, 0.93, 8.0], [3.18, 4.25, 5.3], [0.54, 7.98, 5.03], [9.25, 1.39, 4.53], [0.44, 10.16, 9.01], [5.28, 0.59, 10.61], [9.36, 1.27, 7.48], [6.15, 3.13, 4.04], [4.43, 1.77, 5.61], [0.68, 10.82, 4.57], [8.19, 4.9, 3.74], [9.12, 6.79, 10.98], [0.49, 1.61, 2.72], [5.23, 8.95, 0.09], [7.25, 10.45, 9.21], [9.56, 3.52, 9.58], [9.68, 9.83, 6.18], [3.9, 3.03, 10.27], [8.15, 3.49, 6.16], [3.09, 10.43, 1.23], [1.19, 7.17, 9.21], [1.11, 2.37, 5.25], [7.59, 2.53, 1.36], [2.12, 1.63, 8.67], [2.92, 9.23, 4.27], [7.8, 7.2, 2.54], [7.08, 0.71, 5.82], [2.84, 1.13, 3.66], [4.35, 5.08, 3.16], [9.52, 9.38, 3.58], [7.03, 2.13, 9.74], [5.07, 7.8, 4.29], [8.81, 7.01, 5.15], [5.97, 5.35, 5.81], [2.07, 10.08, 6.85], [10.18, 6.71, 2.92], [3.14, 10.01, 9.4], [3.24, 5.69, 0.75], [3.22, 6.76, 6.62], [1.59, 2.04, 0.22], [2.15, 6.49, 3.01], [10.42, 3.54, 1.22], [1.06, 4.64, 7.1], [4.12, 5.52, 8.92], [1.76, 4.16, 9.58], [7.95, 9.37, 0.77], [5.11, 10.29, 3.34], [2.25, 3.82, 2.41], [4.94, 9.86, 5.97], [9.56, 8.46, 9.06], [8.61, 5.97, 8.37], [9.66, 0.59, 10.3], [5.76, 4.49, 0.24], [0.15, 8.72, 0.52]], "Si": [[2.32, 2.68, 9.93], [1.28, 1.28, 4.08], [4.52, 9.31, 4.52], [8.6, 7.13, 9.44], [2.99, 5.27, 2.29], [8.68, 6.42, 3.64], [6.25, 0.78, 9.28]], "Zr": [[9.18, 2.4, 0.01], [2.23, 5.82, 8.22], [4.23, 2.88, 4.02], [9.43, 10.65, 8.55], [4.32, 6.08, 5.08], [9.37, 8.3, 1.52], [5.81, 2.53, 0.55]]}}, "density": {"method": "The volume that VASP's r²SCAN+rVV10 gave after the learned potential's quench.", "known_error": "It was 4% from the measured density (root mean square) in 45 oxide glasses and dense films.", "g_per_cm3": 3.07}, "thermal_conductivity": {"method": "Calculated by the harmonic theory of Allen and Feldman, in r²SCAN+rVV10 without spin, by our plane-wave PAW DFT code. That relaxed the cell's atoms again at its volume, to 0.003 eV/Å, and found its force constants by perturbation theory, at 500 eV and Γ. They were interpolated to 4×4×4 wavevectors, with the long-ranged forces of the Born charges. A mode's diffusivity sums its couplings to the others by the heat flux, and we gave that sum's delta function a Gaussian's standard deviation of 1.2 meV, which is four spacings of the lower half of the modes. The modes have Bose–Einstein statistics, and the structure is frozen at every temperature. Anharmonicity, the long free paths of sound waves, any electrons' heat and a film's interfaces are left out.", "known_error": "It usually reads low, and it failed its check on films. For about 55 bulk oxide glasses at room temperature, it gave a median 0.8 of the measured value, and 0.65 to 1.1 for eight in ten. About a quarter of those were measured as diffusivities, which we multiplied by our own heat capacities. For 19 oxide and nitride films the median was 0.8 too, but that range was 0.5 to 1.6, and it predicted the changes between one laboratory's films no better than assuming none. In–Zn and In–Ga–Zn oxides read 0.45 to 0.75, and no oxide of Hf or Zr could be checked. Other temperatures are nearly unchecked, and the cold values can be much lower still, as Si₃N₄'s was at 100 K.", "at_300_k_w_per_m_k": 0.802, "along_x_y_and_z_at_300_k_w_per_m_k": [0.759, 0.858, 0.789], "by_temperature_w_per_m_k": {"100 K": 0.429, "150 K": 0.583, "200 K": 0.683, "250 K": 0.753, "300 K": 0.802, "400 K": 0.867, "500 K": 0.905, "600 K": 0.928}}, "dielectric_response": {"method": "Perturbation theory in r²SCAN+rVV10 by our DFT code, on a shifted 2×2×2 mesh, with the ions' part from the harmonic modes at Γ. One soft mode can dominate that part in a cell.", "known_error": "These weren't themselves checked against measurements. In 356 oxide cells both constants were a median 2% above those of a method in VASP, whose static constant erred by about 25% against measured oxides. That one was 1.6 to 1.8 times too high for five of nine films with much La or Zr, and only 0.4 to 0.6 of the four highest measured constants, those of Nb₂O₅, SrTa₂O₆, LaLuO₃ and a bismuth borate.", "electronic_dielectric_constant": 2.7, "static_dielectric_constant": 7.93, "mean_born_charges_e": {"Al": 2.62, "Na": 1.1, "O": -1.82, "Si": 2.98, "Zr": 4.18}}, "run_times": ["r²SCAN+rVV10 relaxation, perturbation theory with a field and Allen–Feldman sums in our DFT code (99 atoms): 444 s on 16 vCPUs (AMD EPYC)."]}